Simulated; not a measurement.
{"formula": "Li3ErAs2", "space_group": "P-3m1", "property": "orbital make-up of the electronic states", "method": {"name": "r²SCAN, with Löwdin's projections of the states", "program": "our DFT code", "known_error": "In our tests on 61 crystals, our DFT code and VASP agreed within 0.05 eV on a centre and 1 point on a share nine times in ten, but another choice of orbitals often changes a share by 10 to 60% of itself, and typically moves a centre by 0.1 eV, or by 0.3 for an early metal's d and 0.7 for a metal's p."}, "notes": ["Our DFT code projects the states on free atoms' orbitals, made orthogonal by Löwdin's method, and our own script averages over energy, so counts and shares are approximate.", "A shell's centre is the mean energy of the middle 80% of its filled states, over all its element's atoms, and its marks are the means around their 10% and 90% points. Its count includes its share of the bonds, so a formally empty shell has one too.", "Energies are from the valence-band top, and states are counted down to −17 eV. A shell may have gaps between its marks, so its centre is a mean and needn't be a level. Weight in a distant band can pull a mark far out, and the centre too.", "The shares of the highest filled and the lowest empty state are means over any states that are degenerate with them. Those within 0.3 eV can differ, since a flatter band nearby can outweigh that state.", "The rest of the states lies in shells that aren't named, such as most elements' outer s, or in no orbital, as between the atoms. Most metals' empty p shells aren't projected on, so their neighbours' counts and shares take in part of that weight.", "The d shell of Er is wide enough to take in part of the neighbours' states, so its weight in the filled states can be too high.", "The remaining notes are on the crystal's structure and ground state.", "Er is calculated as trivalent, with its 4f electrons held in the core, so their moment and levels are left out. Its PAW file is pslibrary's, regenerated with an added f projector that was set by agreement with VASP."], "caution": "The crystal's structure or ground state is in some doubt; see the notes after the results.", "structure": {"cell": {"a": 4.197, "c": 6.725}, "sites": [["Li", "1a", 0, 0, 0], ["Li", "2d", "1/3", "2/3", 0.1481], ["Er", "1b", 0, 0, 0.5], ["As", "2d", "1/3", "2/3", 0.7484]], "relaxed_in": "r²SCAN", "starting_structure": "a calculated one, made by putting other elements into a structure from the Materials Project or the Crystallography Open Database and relaxing it with the learned potential PET-OMat"}, "values": {"filled_shells": {"Er 5d": {"electrons_per_atom": 2.0, "centre_eV": null, "lower_mark_eV": null, "upper_mark_eV": -1.5}, "As 4s": {"electrons_per_atom": 1.6, "centre_eV": -10.62, "lower_mark_eV": -11.1, "upper_mark_eV": -9.5}, "As 4p": {"electrons_per_atom": 4.5, "centre_eV": -2.54, "lower_mark_eV": -4.0, "upper_mark_eV": -1.3}}, "shares_within_0.3_eV_of_the_valence_band_top_percent": {"As 4p": 93, "Er 5d": 3, "As 4s": 1, "the rest": 3}, "shares_within_0.3_eV_of_the_conduction_band_bottom_percent": {"Er 5d": 76, "As 4p": 9, "the rest": 15}, "shares_of_the_highest_filled_state_percent": {"As 4p": 97, "the rest": 3}, "shares_of_the_lowest_empty_state_percent": {"Er 5d": 81, "As 4p": 4, "the rest": 15}}, "ground_state": {"method": "r²SCAN", "program": "our DFT code", "energy_above_hull_meV_per_atom": 0, "magnetic_order_without_4f_moments": "none"}, "notes_on_the_results": {"notes": ["Part of Er 5d lies far down, among the s bands, which pull its lower mark down to −9.5 eV, and can pull its centre too, which comes out at −3.18 eV, so neither is given as a value.", "The remaining notes are on the crystal's structure and ground state.", "In r²SCAN, a gap as narrow as this crystal's is often half the real one, or less."]}, "run_times": {"this_property": ["Our DFT code, r²SCAN single point with density of states (6 atoms, 320 k-points, 2,025-point k-mesh for the density of states): 29 s on 4 vCPUs (Intel Xeon)."]}}